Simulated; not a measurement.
{"formula": "RbYZnBr6", "space_group": "P312", "property": "refractive index and optical absorption", "method": {"name": "r²SCAN+rVV10 by independent particles, moved to HSE06's gap, without excitons, local fields, phonons or spin–orbit coupling", "program": "dft", "known_error": "In our tests on 54 crystals with direct gaps over 1.2 eV, it missed the refractive index measured below the gap by 3% on average, while Abbe numbers were about a quarter too high, and absorption near the edge was often only half the measured."}, "notes": ["The onsets rest on HSE06's gap, which is too narrow in such halides, and leave out excitons, which lower a real edge and so take back part of that error. In our tests on five, that gap lay from 1.5 eV under the measured edge of absorption to 0.3 above it.", "The remaining notes are on the crystal's structure and ground state.", "The gap of a halide in r²SCAN+rVV10 is typically 25 to 35% too narrow, by our tests."], "caution": "Some of these results are doubtful; see the notes after them.", "structure": {"cell": {"a": 7.001, "c": 7.406}, "sites": [["Rb", "1a", 0, 0, 0], ["Y", "1d", "1/3", "2/3", 0.5], ["Zn", "1f", "2/3", "1/3", 0.5], ["Br", "6l", 0.379, 0.018, 0.7103]], "relaxed_in": "r²SCAN+rVV10", "starting_structure": "a calculated one from the Alexandria database"}, "values": {"refractive_index_at_long_wavelengths": 1.79, "electronic_permittivity": 3.2, "refractive_index_at_589_nm": 1.83, "refractive_index_at_589_nm_by_polarisation": {"across c": 1.84, "along c": 1.8}, "birefringence_at_long_wavelengths": 0.029, "birefringence_at_589_nm": 0.036, "abbe_number": 28, "onset_of_direct_absorption_at_1_per_μm_eV": 4.71, "onset_above_band_gap_eV": 0.08, "onset_of_direct_absorption_at_10_per_μm_eV": 5.09, "direct_absorption_at_589_nm_per_μm": 0, "efficiency_of_an_ideal_solar_cell_0.5_μm_thick_by_direct_absorption_percent": 0.0}, "ground_state": {"method": "r²SCAN+rVV10", "program": "dft", "energy_above_hull_meV_per_atom": 55, "magnetic_order": "none"}, "notes_on_the_results": {"notes": ["Every transition is moved up by 0.75 eV, which makes the least direct gap 4.64 eV, as in HSE06. That is also its band gap, to within 0.02 eV.", "The transition across r²SCAN+rVV10's least direct gap, at Γ, is weak: its Kane energy 2|p|²/m is 0.97 eV, as a mean over polarisations (1.5 across c and 0.00 along c). That is summed over the 2 transitions within about 0.03 eV of the lowest. The first transition at that point whose mean Kane energy is 1 eV or more lies 0.21 eV higher.", "Some polarisation reaches 1 per μm at 4.68 eV, and at 4.97 eV all of them do, a spread of 0.30 eV. By axis, it is first reached at 4.68 eV across c and 4.97 eV along c.", "Up to 12 eV, the mean ε₂, smoothed by 0.1 eV, has peaks of 1.9 at 5.4 eV, 2.5 at 6.4 eV, 5.1 at 8.6 eV and 4.1 at 9.5 eV.", "Spin–orbit coupling, which is left out, narrows the least direct gap by 0.16 eV, and may move the onsets by as much."]}, "run_times": {"this_property": ["HSE06 single point with band energies, 2 runs (9 atoms, 3×3×3 k-mesh): 13 s (bands at 1 k-point) and 28 s (bands at 4 k-points) on 16 vCPUs (Intel Xeon).", "r²SCAN+rVV10 single point with independent-particle optics (9 atoms, 4×4×4 k-mesh, 96 bands, k·p interpolation between the k-points): 54 s on 4 vCPUs (Intel Xeon).", "r²SCAN+rVV10 single point with independent-particle optics (9 atoms, 4×4×4 k-mesh, 1 k-point for the optics, 31 empty bands): 41 s on 4 vCPUs (Intel Xeon).", "Together these used 17 vCPU-minutes."]}}